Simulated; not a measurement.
{"formula": "TaMnRuSi", "space_group": "F-43m", "property": "Bader charges", "method": {"name": "r²SCAN, with Bader's analysis of the density", "program": "our DFT code", "known_error": "In our tests on over 100 crystals, our DFT code's and VASP's mean charges of an element differed by 0.01 e in the median, and by about 0.3 e at most, in perchlorates, where our DFT code's match a calculation with all the electrons."}, "notes": ["A Bader charge is not an oxidation state: in a salt it's usually smaller, and in an alloy it also counts how the atoms share the space.", "Our own script averages the atoms' charges, and gives any maximum of the density on a bond between two like atoms of a non-metal or metalloid to those atoms.", "Electrons between the atoms, as in an electride, count as an atom's unless the density has a maximum there.", "The values leave out spin–orbit coupling."], "caution": "The crystal's structure or ground state is in some doubt; see the notes after the results.", "values": {"mean_charges_e": {"Ta": 1.24, "Mn": -0.09, "Ru": -1.12, "Si": -0.03}, "mean_basin_volumes_Å3": {"Ta": 12.3, "Mn": 11.4, "Ru": 16.5, "Si": 12.8}}, "structure": {"cell": {"a": 5.964}, "sites": [["Ta", "4a", 0, 0, 0], ["Mn", "4c", 0.25, 0.25, 0.25], ["Ru", "4d", 0.75, 0.75, 0.75], ["Si", "4b", 0.5, 0.5, 0.5]], "relaxed_in": "r²SCAN", "starting_structure": "a calculated one from the Open Quantum Materials Database"}, "ground_state": {"method": "r²SCAN", "program": "our DFT code", "energy_above_hull_meV_per_atom": 83, "magnetic_order": "none"}, "notes_on_the_results": {"notes": ["The remaining notes are on the crystal's structure and ground state.", "The ground state's bands, in r²SCAN, touch or overlap only slightly, and that functional can close a real gap."]}, "run_times": {"this_property": ["Our DFT code, r²SCAN single point with Bader charges (4 atoms, 16×16×16 k-mesh): 19 s on 4 vCPUs (AMD EPYC)."]}}